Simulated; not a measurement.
{"formula": "MgS", "space_group": "F-43m", "property": "point defect", "of": {"defect": "Zn on Mg's site"}, "method": {"name": "r²SCAN supercell at one k-point, searched from several starting structures in PBEsol, corrected for its size, and set against HSE06's band edges", "program": "VASP 6.6.1, with our DFT code for the band edges and the permittivity, and pydefect 0.10.1 for the correction", "known_error": "This sort of defect wasn't checked systematically, but donors' levels deeper than 0.1 eV were 0.4 eV from measured ones on average, and anion vacancies' 0.6 eV; formation energies were 0.5 eV off for Schottky and Frenkel pairs, nearly all in halides, and a like calculation of neutral oxygen vacancies was 0.8 eV off."}, "notes": ["Aligned by the mean electrostatic potential, HSE06's valence-band top lies 0.44 eV below r²SCAN's, and its conduction-band bottom 0.04 eV below r²SCAN's, whose gap is 4.13 eV with the supercell's settings. Unless it is said below, a deep level stays put while those edges move, so its depth changes by that edge's shift.", "An electron that might trap itself beside it wasn't sought. Only the nearest neighbours are listed, so longer bonds may be left out. HSE06 often makes so wide a gap too narrow, by a few tenths of an eV or, in the widest, by over 2 eV, so levels may lie further from one edge or both than is given, and one just inside the true gap may be missed. The edges' error also passes into the formation energies of charged states, and of those with a shallow or localised carrier.", "The remaining notes are on the crystal's structure and ground state.", "The gap in r²SCAN is typically 20 to 30% too narrow, by our tests."], "caution": "Some of these results are doubtful; see the notes after them.", "values": {"host_band_gap_eV": 4.53, "stable_charges": [0], "transition_levels": [], "formation_energy_with_fermi_level_at_valence_band_top_eV": {"0": 0.14, "-1": 5.41}, "formation_energy_with_fermi_level_in_mid_gap_eV": 0.14, "growth_for_these_energies": {"favours_the_defect": "most", "chemical_potentials_from_elements_at_0_K_eV": {"Zn": 0.0, "Mg": -1.33}, "in_equilibrium_with": ["solid ZnS from the Materials Project"]}}, "structure": {"cell": {"a": 5.663}, "sites": [["Mg", "4a", 0, 0, 0], ["S", "4c", 0.25, 0.25, 0.25]], "relaxed_in": "r²SCAN", "starting_structure": "a calculated one from the Open Quantum Materials Database"}, "ground_state": {"method": "r²SCAN", "program": "our DFT code", "energy_above_hull_meV_per_atom": 31, "magnetic_order": "none"}, "notes_on_the_results": {"notes": ["Charges from +2 to −2 were calculated, in a supercell of 54 atoms whose images lie 12.0 Å apart. There, at one mean-value k-point, away from Γ, VASP relaxed 18 defect structures with PBEsol, and then, with r²SCAN, the best at each charge that the defect held. A relaxation stops, often at its first step in the second functional, once it is predicted to gain under 4 meV more in the first or 8 meV in the second, and that gain is counted. One that runs out of steps may have up to 50 meV left. The size correction (after Kumagai and Oba) uses a static permittivity of 6.2.", "At a charge of 0, it has 4 S at 2.36 Å, where Mg had 4 S at 2.45 Å. At a charge of +1 the defect has the localised hole. 50% of its orbital is on one S, with 25% in all on two more S and 7% on one Zn nearby. The first S's bond to Zn, of 2.37 Å, lengthens by 0.28 Å, and its 3 bonds to Mg, of 2.47 Å, lengthen by between 0.06 and 0.12 Å.", "At a charge of +2 it or the atoms near it can rearrange, but the best such structure that was found misses being stable by 0.28 eV where it comes nearest: it has 4 S at 2.24 to 2.47 Å, where Mg had 4 S at 2.45 Å, and lies 0.6 Å off the site, and 2 S atoms have moved 0.9 to 1.0 Å off their sites, and two S have formed a bond of 2.13 Å.", "The following capture's numbers are only for information, and aren't settled, since the energy of one of its two charges isn't. At a charge of +1 the defect can capture an electron from the conduction-band bottom, which frees 4.16 eV. The atoms then move, by 2.4 amu^½ Å in mass-weighted distance, and give 0.58 eV to phonons, so the emission peaks at 3.58 eV. Of that relaxation, 0.19 eV is the correction for the cell's size, mostly for the ions' polarisation beyond it. The motion and its forces are only those within the cell. By the forces that set off that motion, the phonons' mean energy is 34 meV, and so the Huang–Rhys factor is 17. That makes the band 0.33 eV wide at half its height in the cold, and 0.44 eV at 300 K. The two states' parabolas cross 5.5 eV up, which is the classical barrier to capture without light. Any error in HSE06's gap passes into these energies.", "A hole traps itself beside it by 0.36 eV, and in the perfect crystal by 0.23 eV, so the defect hardly binds it, and the energy and levels at a charge of +1 aren't counted.", "These numbers aren't settled, and are only for information. With the Fermi level at the valence-band top, the formation energy came out at 0.06 eV at a charge of +2 and −0.22 eV at +1. A localised carrier's energy is from an orbital of the distorted cell without it, and moves with its band edge from r²SCAN to HSE06. Counted from the valence-band top, the runs put the level (+1/0) at 0.36 eV.", "With the Fermi level at the valence-band top, the formation energy is 10.20 eV at a charge of −2. By these runs that charge is never stable, and in a larger cell the defect may not keep it.", "The remaining notes are on the crystal's structure and ground state.", "The crystal lies 31 meV per atom above another structure of this formula, a measured one (COD 9008672) in space group Fm-3m."]}, "run_times": {"this_property": ["Our DFT code, r²SCAN single point (2 atoms, 6×6×6 k-mesh): 3 s on 4 vCPUs (Intel Xeon Platinum 8488C).", "Our DFT code, HSE06 single point with band energies (2 atoms, 5×5×5 k-mesh, bands at 2 k-points): 6 s on 16 vCPUs (AMD EPYC).", "Our DFT code, r²SCAN single point with band energies (2 atoms, 7×7×7 k-mesh, bands at 4 k-points): 3 s on 4 vCPUs (AMD EPYC 9R45).", "Our DFT code, r²SCAN DFPT Γ-point phonons, permittivity and Born charges with their ground state (2 atoms, 6×6×6 k-mesh, further k-points of its own for the field's response): 6 s on 4 vCPUs (Intel Xeon 6975P-C).", "pydefect, finite-size charge corrections, 20 runs: 2 to 3 s each on 4 vCPUs (AMD EPYC), summing to 43 s.", "Its runs, timed or not, include those on the perfect crystal, and any on an element, but not those behind its hull of competing phases."]}}